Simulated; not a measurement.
{"formula": "LiPbCeSe3", "space_group": "P2_1/m", "property": "Bader charges", "method": {"name": "r²SCAN+rVV10, with Bader's analysis of the density", "program": "our DFT code", "known_error": "In our tests on over 100 crystals, our DFT code's and VASP's mean charges of an element differed by 0.01 e in the median, and by about 0.3 e at most, in perchlorates, where our DFT code's match a calculation with all the electrons."}, "notes": ["Sites are numbered by element in the order of the structure's list, and are given only where an element's atoms differ by 0.05 e or more.", "A Bader charge is not an oxidation state: in a salt it's usually smaller, and in an alloy it also counts how the atoms share the space.", "Our own script averages the atoms' charges, and gives any maximum of the density on a bond between two like atoms of a non-metal or metalloid to those atoms.", "The values leave out spin–orbit coupling.", "The remaining notes are on the crystal's structure and ground state.", "r²SCAN leaves the 4f electron of trivalent Ce at the Fermi level, which can make an insulator a metal. A partly filled 4f shell has several states in r²SCAN, and a calculation can end in one that is up to 0.1 eV per atom above the lowest.", "r²SCAN+rVV10 can choose the wrong magnetic order, or give one to a crystal that really has none."], "caution": "The crystal's structure or ground state is in some doubt; see the notes after the results.", "structure": {"cell": {"a": 8.851, "b": 4.085, "c": 9.038, "beta": 101.18}, "sites": [["Li", "2e", 0.0919, 0.25, 0.0893], ["Pb", "2e", 0.6558, 0.25, 0.6697], ["Ce", "2e", 0.1684, 0.25, 0.7209], ["Se", "2e", 0.0941, 0.25, 0.3719], ["Se", "2e", 0.599, 0.25, 0.3375], ["Se", "2e", 0.8011, 0.25, 0.0214]], "relaxed_in": "r²SCAN+rVV10", "starting_structure": "a calculated one from the Alexandria database"}, "values": {"mean_charges_e": {"Li": 0.87, "Pb": 0.96, "Ce": 1.81, "Se": -1.21}, "charges_of_unlike_sites_e": {"Se1": -1.2, "Se2": -1.05, "Se3": -1.39}, "mean_basin_volumes_Å3": {"Li": 3.5, "Pb": 25.7, "Ce": 21.7, "Se": 35.6}}, "ground_state": {"method": "r²SCAN+rVV10", "program": "our DFT code", "energy_above_hull_meV_per_atom": 65, "magnetic_order": "antiferromagnetic", "kind_of_order_is_decided_in_this_method": false}, "notes_on_the_results": {"notes": ["The remaining notes are on the crystal's structure and ground state.", "The magnetic order is undecided, since the states that were compared may fill their orbitals differently.", "In its magnetic order, a distortion shifts atoms by up to 0.02 Å, which is averaged out in the structure that is given.", "Beside the open 4f shell of trivalent Ce, the gap in r²SCAN+rVV10 usually opens at the 4f levels, and one of this size was typically a third of HSE06's in our tests."]}, "run_times": {"this_property": ["Our DFT code, r²SCAN+rVV10 single point with Bader charges (24 atoms, 64 k-points, spin-polarised): 20 min on 16 vCPUs (Intel Xeon)."]}}